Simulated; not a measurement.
{"formula": "NbWMo2B4", "space_group": "Amm2", "property": "orbital make-up of the electronic states", "method": {"name": "r²SCAN, with Löwdin's projections of the states", "program": "our DFT code", "known_error": "In our tests on 61 crystals, our DFT code and VASP agreed within 0.05 eV on a centre and 1 point on a share nine times in ten, but another choice of orbitals often changes a share by 10 to 60% of itself, and typically moves a centre by 0.1 eV, or by 0.3 for an early metal's d and 0.7 for a metal's p."}, "notes": ["Our DFT code projects the states on free atoms' orbitals, made orthogonal by Löwdin's method, and our own script averages over energy, so counts and shares are approximate.", "A shell's centre is the mean energy of the middle 80% of its filled states, over all its element's atoms, and its marks are the means around their 10% and 90% points. Its count includes its share of the bonds, so a formally empty shell has one too.", "Energies are from the Fermi level, and states are counted down to −17 eV. A shell may have gaps between its marks, so its centre is a mean and needn't be a level. Weight in a distant band can pull a mark far out, and the centre too.", "Densities of states are of both spins, and are converged to about 5%, except beside narrow peaks and in dips. Those at the Fermi level are averaged over about 0.1 eV, so beside a steep edge they take in its tail.", "The rest of the states lies in shells that aren't named, such as most elements' outer s, or in no orbital, as between the atoms. Most metals' empty p shells aren't projected on, so their neighbours' counts and shares take in part of that weight.", "These states are calculated without spin–orbit coupling, which would split W 5d."], "structure": {"cell": {"a": 6.196, "b": 3.19, "c": 8.547}, "sites": [["Nb", "2a", 0, 0, 0], ["W", "2b", 0.5, 0, 0.0025], ["Mo", "4c", 0.2537, 0, 0.2912], ["B", "2a", 0, 0, 0.7054], ["B", "2b", 0.5, 0, 0.7072], ["B", "4c", 0.2524, 0, 0.5874]], "relaxed_in": "r²SCAN", "starting_structure": "a calculated one, made by putting other elements into a structure from the Materials Project or the Crystallography Open Database and relaxing it with the learned potential PET-OMat"}, "values": {"filled_shells": {"Nb 4d": {"electrons_per_atom": 4.1, "centre_eV": -3.77, "lower_mark_eV": -8.1, "upper_mark_eV": -0.9}, "W 5d": {"electrons_per_atom": 4.8, "centre_eV": -3.99, "lower_mark_eV": -8.0, "upper_mark_eV": -0.9}, "Mo 4d": {"electrons_per_atom": 5.1, "centre_eV": -3.73, "lower_mark_eV": -7.6, "upper_mark_eV": -0.9}, "B 2p": {"electrons_per_atom": 2.5, "centre_eV": -5.4, "lower_mark_eV": -9.5, "upper_mark_eV": -2.7}}, "states_at_the_fermi_level_per_eV_per_atom": 0.37, "mean_states_per_eV_per_atom_in_ranges_from_the_fermi_level": {"−1.5 to 0 eV": 0.28, "−0.3 to 0 eV": 0.35, "0 to 0.3 eV": 0.39, "0 to 1.5 eV": 0.45}, "shares_at_the_fermi_level_percent": {"Mo 4d": 46, "W 5d": 23, "Nb 4d": 17, "B 2p": 11, "the rest": 3}, "states_at_the_fermi_level_per_eV_per_atom_of_its_element": {"Nb 4d": 0.5, "W 5d": 0.68, "Mo 4d": 0.7, "B 2p": 0.086}}, "ground_state": {"method": "r²SCAN", "program": "our DFT code", "energy_above_hull_meV_per_atom": 6, "magnetic_order": "none"}, "notes_on_the_results": {"notes": ["Within 1.5 eV of the Fermi level the density of states, per eV and atom and averaged over about 0.1 eV, is highest (0.62) at +1.40 eV. Within 1.5 eV of the Fermi level it is lowest (0.14) at −1.40 eV."]}, "run_times": {"this_property": ["Our DFT code, r²SCAN single point with density of states (8 atoms, 864 k-points, 5,324-point k-mesh for the density of states): 30 s on 16 vCPUs (AMD EPYC)."]}}